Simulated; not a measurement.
{"formula": "GeH2I2", "space_group": "C2/m", "property": "band gap", "method": {"name": "HSE06, without phonons or spin–orbit coupling, but for the values that name the coupling", "program": "dft", "known_error": "In our tests on 31 oxides and halides of Zn, Cd, Ga, In, Ge, Sn or Sb, HSE06's gap was nearly always narrower than the measured one, by 0.55 eV on average."}, "notes": ["HSE06's band edges were sought on its k-mesh, at points where the ground state's bands lie at or near their edges, and where its own levels pointed to a narrower gap. So a place that symmetry doesn't fix is usually taken from those bands, and is only rough.", "The change that spin–orbit coupling makes to the gap is from HSE06 made self-consistent with it.", "Coordinates of k are in the reciprocal axes of the conventional cell."], "structure": {"cell": {"a": 7.305, "b": 4.223, "c": 9.049, "beta": 90.18}, "sites": [["Ge", "2a", 0, 0, 0], ["H", "4i", 0.0345, 0, 0.5304], ["I", "4i", 0.3329, 0, 0.8066]], "relaxed_in": "r²SCAN+rVV10", "starting_structure": "a calculated one from the Alexandria database"}, "values": {"band_gap_eV": 2.77, "gap_type": "indirect", "valence_top_at": "near k = (0, 0.18, 0)", "conduction_bottom_at": "Γ", "least_direct_gap_eV": 3.16, "least_direct_gap_at": "near k = (0, 0.05, 0)", "band_gap_with_spin_orbit_eV": 2.64, "least_direct_gap_with_spin_orbit_eV": 2.95}, "ground_state": {"method": "r²SCAN+rVV10", "program": "dft", "energy_above_hull_meV_per_atom": 19, "band_gap_eV": 2.37, "band_gap_with_spin_orbit_eV": 2.25, "magnetic_order": "none"}, "notes_on_the_results": {"notes": ["At their nearest, the two edges' k-points lie 0.26 Å⁻¹ apart."]}, "run_times": {"this_property": ["HSE06 single point with band energies, 2 runs (5 atoms): 9 s (72 k-points, bands at 3 k-points) and 9 s (30 k-points, bands at 2 k-points) on 16 vCPUs (Intel Xeon).", "HSE06+SOC single point with band energies (5 atoms, 30 k-points, bands at 2 k-points): 32 s on 16 vCPUs (Intel Xeon).", "Together these used 13 vCPU-minutes."]}}